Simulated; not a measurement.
{"formula": "Sc5ZrRu6", "space_group": "Immm", "property": "plasma frequency and Fermi velocity", "method": {"name": "r²SCAN", "program": "The DFT code and BoltzTraP2 26.3.1", "known_error": "In our tests on 28 metals, its plasma frequencies missed the measured ones by 13% in the median and were mostly too high, most of all in the magnets Fe and FeSn, at 1.7 and 2.6 times the measured."}, "notes": ["BoltzTraP2 interpolated the bands from 9786 irreducible k-points. The sums over the Fermi surface are at 300 K, without spin–orbit coupling. The plasma frequency is Drude's, unscreened. All electrons are taken to have one mean free path λ, which isn't calculated. Correlations that make electrons heavier are left out."], "structure": {"cell": {"a": 4.53, "b": 6.411, "c": 13.582}, "sites": [["Sc", "2a", 0, 0, 0], ["Sc", "4i", 0, 0, 0.3309], ["Sc", "4j", 0.5, 0, 0.1661], ["Zr", "2d", 0.5, 0, 0.5], ["Ru", "4h", 0, 0.2472, 0.5], ["Ru", "8l", 0, 0.2516, 0.1656]], "relaxed_in": "r²SCAN", "starting_structure": "a calculated one from the Alexandria database"}, "values": {"plasma_frequency_eV": 5.96, "rms_fermi_velocity_1e5_m_per_s": 6.08, "resistivity_times_mean_free_path_1e-16_ohm_m2": 9.2, "lowest_plasma_frequency_eV": 5.56, "highest_plasma_frequency_eV": 6.6, "resistivity_times_mean_free_path_along_best_axis_1e-16_ohm_m2": 7.75, "resistivity_times_mean_free_path_along_worst_axis_1e-16_ohm_m2": 10.2}, "ground_state": {"method": "r²SCAN", "program": "dft", "energy_above_hull_meV_per_atom": 0, "magnetic_order": "none"}, "notes_on_the_results": {"notes": ["The plasma frequency is 6.60 eV along b, 5.68 along a and 5.56 along c, with a root mean square of 5.96. On their own k-mesh, these sums have 0.61 states per eV and atom at the Fermi level.", "The resistivity times λ is 7.75 × 10⁻¹⁶ Ω m² along b, 10.1 along a and 10.2 along c, with a harmonic mean of 9.20."]}, "run_times": {"this_property": ["r²SCAN single point with band energies, 22 runs (12 atoms, 240 k-points): from 12 s (bands at 77 k-points) to 70 s (bands at 1,087 k-points) on 16 vCPUs, summing to 12 min.", "BoltzTraP2, band interpolation and Boltzmann transport, 4 runs (12 atoms, 9 bands): from 6 s (77 irreducible k-points) to 11 s (1,178 irreducible k-points) on 4 vCPUs (AMD EPYC), summing to 33 s.", "BoltzTraP2, band interpolation and Boltzmann transport, 2 runs (12 atoms, 9 bands): 30 s (3,306 irreducible k-points) and 7.8 min (9,786 irreducible k-points) on 32 vCPUs (AMD EPYC).", "Together these used 7.6 vCPU-hours."]}}